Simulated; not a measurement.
{"formula": "Mn3Fe", "space_group": "Immm", "property": "magnetic moments under pressure", "method": {"name": "r²SCAN, from cells of slightly less and more volume with the shape and atoms relaxed, at 0 K", "program": "dft", "known_error": "In our tests of r²SCAN on three strongly magnetic metals, the net moment's fall with pressure was within 12% of the measured one in two of them, but three times too small in YFe₂, and in 29 crystals whose d ln m/d ln V was 1 or more, another meta-GGA found no magnetic order in half, and typically differed by a factor of two in the rest."}, "notes": ["r²SCAN can give V, Cr or Mn moments that are too large, or that the real metal lacks, and may then make it far too soft. In one test, on ten metals in which a third or more of the atoms were of those elements and had at least 1 μB, three bulk moduli were 24 to 43% below the measured ones, and the rest within 18%.", "The remaining notes are on the crystal's structure and ground state.", "r²SCAN puts the magnetic metals Cr, Fe and Co too low in energy beside many of their compounds, so one that has been made can seem unstable, most of all where that element is among its competing phases.", "A non-collinear magnetic order, of which none was calculated, may be lower.", "r²SCAN can give a metal moments that are too large, or that the real one lacks, and can choose the wrong order.", "r²SCAN's large moments on Mn made several metals' volumes over 5% too large in our tests."], "caution": "Some of these results are doubtful; see the notes after them.", "values": {"log_moment_slope_with_log_volume": 1.22, "hydrostatic_bulk_modulus_GPa": 95.2}, "structure": {"cell": {"a": 3.236, "b": 3.94, "c": 7.896}, "sites": [["Mn", "2a", 0, 0, 0], ["Mn", "4j", 0.5, 0, 0.2517], ["Fe", "2c", 0.5, 0.5, 0]], "relaxed_in": "r²SCAN", "starting_structure": "a calculated one from the Alexandria database"}, "ground_state": {"method": "r²SCAN", "program": "dft", "energy_above_hull_meV_per_atom": 47, "magnetic_order": "antiferromagnetic"}, "notes_on_the_results": {"notes": ["With 2% less and more volume (steps of 0.02 in ln V), and the shape and atoms relaxed, in the same magnetic order, the pressure changes by +2.13 and −1.68 GPa, which is a bulk modulus of 95.2 GPa. Each 1% of volume changes a by 0.44%, b by 0.32% and c by 0.25%.", "The integral of the spin density's size, which is 3.05 μB per atom, changes by −2.24% when squeezed and by +2.66% when stretched, so d ln m/d ln V is 1.22.", "Its elastic constants give a hydrostatic bulk modulus of 90.1 GPa instead, so the modulus and any slopes are rough.", "The remaining notes are on the crystal's structure and ground state.", "The crystal's relaxation began in space group I4/mmm with 4 atoms in the primitive cell, and didn't keep that symmetry."]}, "run_times": {"this_property": ["r²SCAN relaxation in a fixed cell, 6 runs (8 atoms, 900 k-points, spin-polarised): from 17 s (2 steps) to 22 s (3 steps) on 16 vCPUs (AMD EPYC), summing to 2.0 min."]}}